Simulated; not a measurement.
{"formula": "Ti2IBr2Cl", "space_group": "Pmn2_1", "property": "altermagnetism and spin splitting", "method": {"name": "r²SCAN+U+rVV10 (U = 1.4 eV on Ti)", "program": "dft", "known_error": "Its classing of a given order agreed with a second analysis for all 137 antiferromagnets in our tests, and r²SCAN overstated the largest splitting by 40% in the one metal that we set against photoemission (Yang et al., arXiv:2405.12575)."}, "notes": ["These values belong to the calculated collinear order, which may well not be the real one, and another order would have others.", "In the calculated order, spins are opposed in all of the Ti1–Ti2 pairs at 3.83 Å and in none of the Ti1–Ti1 pairs at 3.94 Å. An element's sites are numbered as they come in the structure. The real crystal's pattern can be another.", "The remaining notes are on the crystal's structure and ground state.", "In our tests on five chlorides and bromides, the gap in r²SCAN with a U was up to 1.5 eV too narrow.", "r²SCAN+U+rVV10 can choose the wrong magnetic order, or give one to a crystal that really has none."], "caution": "Some of these results are doubtful; see the notes after them.", "structure": {"cell": {"a": 3.944, "b": 6.734, "c": 13.041}, "sites": [["Ti", "2a", 0, -0.09, -0.0041], ["Ti", "2a", 0, 0.5778, 0.5], ["I", "2a", 0, 0.9224, 0.6335], ["Br", "2a", 0, 0.2496, 0.3796], ["Br", "2a", 0, 0.253, 0.8843], ["Cl", "2a", 0, 0.5824, 0.0982]], "relaxed_in": "r²SCAN+U+rVV10 (U = 1.4 eV on Ti)", "starting_structure": "a calculated one from the Open Quantum Materials Database"}, "values": {"is_altermagnet": true, "largest_spin_moment_within_a_sphere_μB": 1.57, "wave_type": "d", "mean_splitting_in_the_top_1_eV_of_filled_states_eV": 0.001, "mean_splitting_in_the_bottom_1_eV_of_empty_states_eV": 0.003, "largest_splitting_in_those_filled_states_eV": 0.008, "is_clearly_below_other_sorts_of_order": false, "best_other_order_less_best_altermagnet_meV_per_magnetic_atom": 0.0}, "ground_state": {"method": "r²SCAN+U+rVV10", "program": "dft", "energy_above_hull_meV_per_atom": 16, "magnetic_order": "antiferromagnetic"}, "notes_on_the_results": {"notes": ["It is an altermagnet, of d-wave type. No translation or inversion takes one spin's atoms to the other's, but a twofold screw rotation does. So the two spins' bands are split, with a sign that changes across two surfaces through Γ. Of the orders that were searched, the best that isn't an altermagnet lies within 0.5 meV per Ti of it, which is too close to rank. An order that alternates from cell to cell is no altermagnet. For each of the 7 distinct ways to double the cell, the one that is most like this order was also run, with no atom moved from this order's own relaxed structure. The lowest of those, which alternates across the (001) planes, lies within 0.5 meV per Ti of it, which is too close to rank. The energy that is given for the best other order counts the lowest of the doubled cells too.", "The splittings leave out spin–orbit coupling, and are between each band and the same band of the other spin at its k-point. A mean splitting is over a mesh of 251 k-points that is skewed to keep off the planes where symmetry allows no splitting. The largest splitting found in the top 1 eV of the filled states is 0.008 eV, between −0.12 and −0.11 eV from the valence top, at a point near k = (0.37, 0.12, 0.2). Bands are paired in order of energy, which understates a splitting where they cross. Here k is in the reciprocal axes of the conventional cell.", "The remaining notes are on the crystal's structure and ground state.", "The crystal's relaxation moved far from the starting structure."]}, "run_times": {"this_property": ["r²SCAN+U+rVV10 single point with band energies (12 atoms, 112 k-points, bands at 125 k-points, spin-polarised): 50 s on 16 vCPUs (Intel Xeon).", "r²SCAN+U+rVV10 single point, 8 runs (spin-polarised): from 15 s to 74 s (both of those: 24 atoms, 32 k-points) on 16 vCPUs, summing to 5.5 min.", "Together these used 1.7 vCPU-hours."]}}